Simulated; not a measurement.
{"formula": "SrZn2", "space_group": "Imma", "property": "surface energy and work function", "of": {"face": "(0 1 0)", "termination": "half a plane of Sr, with Zn at 1.39 Å beneath it as cut"}, "method": {"name": "r²SCAN on a slab", "program": "dft"}, "notes": ["The cut leaves half of one plane on each side, and a face that ends in a whole plane can have very different values.", "The cut breaks 33.1 Sr–Zn (3.21 to 3.52 Å) and 5.5 Zn–Zn (2.77 Å) bonds per nm², for the two new faces together.", "The slab is bare and stoichiometric. A learned potential (PET-OMat) chose its cut and starting positions, from which r²SCAN relaxed it."], "caution": "Some of these results are doubtful; see the notes after them.", "values": {"surface_energy_J_per_m2": null, "work_function_eV": null}, "structure": {"cell": {"a": 4.753, "b": 7.712, "c": 7.637}, "sites": [["Sr", "4e", 0, 0.25, 0.0548], ["Zn", "8h", 0, 0.0703, 0.6624]], "relaxed_in": "r²SCAN", "starting_structure": "a measured one from the Crystallography Open Database", "slab": {"atoms": 48, "thickness_A": 15.4, "surface_cell": {"a": 4.75, "b": 15.27, "gamma": 90.0}}}, "ground_state": {"method": "r²SCAN", "program": "dft", "energy_above_hull_meV_per_atom": 0, "magnetic_order": "none"}, "notes_on_the_results": {"notes": ["More than 3.5 Å below the face, neighbouring atoms move 1.5 Å against each other as the slab relaxes, so it may no longer be a piece of this crystal. So its figures are unreliable, and none is given as a value."], "on_the_method": {"known_error": "None applies, since it gives no value."}}, "run_times": {"this_property": ["The learned potential PET-OMat, first guess at the structure, which DFT may not use (6 atoms): 11 s on 4 vCPUs (AMD EPYC).", "The learned potential PET-OMat, screening and relaxations of candidate slabs, 3 runs (at most 112 atoms): from 31 s (1 face) to 3.2 min (12 faces) on 16 vCPUs, summing to 4.2 min.", "r²SCAN relaxation in a fixed cell, 7 runs (cell with vacuum): from 20 s (18 atoms, 64 k-points, 5 steps) to 5.7 min (48 atoms, 28 k-points, 11 steps) on 16 vCPUs (AMD EPYC), summing to 14 min.", "r²SCAN single point, 13 runs: from 15 s (6 atoms, 12×12×12 k-mesh) to 3.5 min (48 atoms, 50 k-points, cell with vacuum) on 16 vCPUs (AMD EPYC), summing to 14 min.", "Together these used 8.5 vCPU-hours.", "These runs were for 7 cuts of its faces together."]}}